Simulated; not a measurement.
{"formula": "NaIrIO6", "space_group": "P312", "property": "relaxed structure and formation energy", "method": {"name": "r²SCAN", "program": "The DFT code, and the DFT code for spin–orbit coupling, in r²SCAN's locally collinear form", "known_error": "On oxides and halides in our tests, it missed measured formation enthalpies by 0.07 eV per atom and volumes by 1% on average. Its competing phases and elements may have used any of our builds. Put on one zero, their energies agreed within 0.13 meV per atom in nine of ten, but about one magnetic run in fifty ended in another state."}, "notes": ["A learned potential took the relaxation's first steps, and DFT finished it. No distortion of lower symmetry was looked for, except any that an order of spins or orbitals brings, so the crystal may be unstable against one.", "The values with spin–orbit coupling rest on a further run, with no atom moved and the spins started along c. All the others leave it out.", "The hull is built from a list of measured and predicted phases of these elements, in the same method. Most of those were relaxed by a learned potential and then loosely by DFT, which in a few left the potential's cell as it was.", "In our tests the cohesive energies of 22 transition metals missed by 0.4 eV per atom on average, and a compound carries its elements' errors in proportion.", "The formation energy is relative to bcc Na, fcc Ir, solid I₂ and O₂ molecules.", "Our list of phases has no other structure of this formula, so none was compared.", "Its gap is called direct or indirect in the zone of the magnetic cell, which is twice as large as the crystal's primitive cell and folds its bands.", "The magnetic orders were compared without spin–orbit coupling, which is strong on Ir, and can change which is lowest.", "r²SCAN can choose the wrong magnetic order, or give one to a crystal that really has none."], "caution": "Some of these results are doubtful; see the notes after them.", "structure": {"cell": {"a": 5.201, "c": 5.06}, "sites": [["Na", "1a", 0, 0, 0], ["Ir", "1d", "1/3", "2/3", 0.5], ["I", "1f", "2/3", "1/3", 0.5], ["O", "6l", 0.3718, 0.0081, 0.7088]], "relaxed_in": "r²SCAN", "before_relaxation": {"source": "a calculated one from the Alexandria database", "space_group": "P312", "cell": {"a": 5.281, "c": 5.181}, "sites": [["Na", "1a", 0, 0, 0], ["Ir", "1d", "1/3", "2/3", 0.5], ["I", "1f", "2/3", "1/3", 0.5], ["O", "6l", 0.3667, 0.0011, 0.7061]]}}, "values": {"formation_energy_eV_per_atom": -0.793, "energy_above_hull_meV_per_atom": 58, "cohesive_energy_eV_per_atom": 3.74, "band_gap_eV": 0.36, "gap_is_direct": false, "least_direct_gap_eV": 0.49, "density_g_per_cm3": 6.14, "volume_Å3_per_atom": 13.17, "magnetic_order": "antiferromagnetic", "kind_of_order_is_decided_in_this_method": false, "net_moment_μB_per_formula_unit": 0.0, "formation_energy_with_spin_orbit_eV_per_atom": -0.794, "band_gap_with_spin_orbit_eV": 0.35, "dimensions_of_bonding": 3, "is_polar": false, "nearest_neighbours_Å": {"I–O": 1.93, "Ir–O": 1.99, "Na–O": 2.41}, "neighbours": {"Na": "6 O at 2.41 Å [NaO₆ octahedron, angles 87 to 95°]", "Ir": "6 O at 1.99 Å [IrO₆ octahedron, angles 79 to 94°]", "I": "6 O at 1.93 Å [IO₆ octahedron, angles 81 to 93°]", "O": "1 I at 1.93 Å, 1 Ir at 1.99 Å (I–O–Ir 100°) and 1 Na at 2.41 Å"}, "shortest_distances_of_other_pairs_Å": {"Na–Ir": 3.93}, "lowest_mixture_of_other_formulas": [{"formula": "NaIO3", "space_group": "Pnma", "share_of_atoms": 0.556, "formation_energy_eV_per_atom": -0.956, "structure_is_from": "the Materials Project"}, {"formula": "IrO2", "space_group": "P4_2/mnm", "share_of_atoms": 0.333, "formation_energy_eV_per_atom": -0.949, "structure_is_from": "the Materials Project"}, {"formula": "O2", "space_group": "C2/m", "share_of_atoms": 0.111, "formation_energy_eV_per_atom": -0.028, "structure_is_from": "the Materials Project"}], "energy_above_that_mixture_meV_per_atom": 58}, "notes_on_the_results": {"notes": ["Through its 6 O, Na shares corners with 6 Ir and 6 I. Through its 6 O, Ir shares edges with 3 I, and corners with 6 Na. Through its 6 O, I shares edges with 3 Ir, and corners with 6 Na.", "The magnetic order is undecided, since the lowest states are too close to rank with confidence.", "A distortion to a lower symmetry strains the crystal by up to 1.4% and shifts atoms by up to 0.06 Å, which is averaged out in the structure that is given. Before that averaging, Ir has 6 O (2 at 1.93, 2 at 2.01 and 2 at 2.02 Å).", "Spin–orbit coupling changes the gap by at most a third, and on average narrows the direct gaps by under a third of the least one, so the bands are taken not to be inverted by it.", "Without a U, the gap in r²SCAN of a compound with moments on an open d shell can be several times too narrow.", "The two runs' gaps are 0.35 eV with the coupling and 0.38 eV without it. The gap with the coupling is given as it stands, so its difference from the ground state's own gap includes the change of PAW data. The spins' common axis was held where it started, and another may be lower in energy.", "With spin–orbit coupling, Ir's spin density can point many ways within each atom, and r²SCAN has no unique form for that. The run with it takes the locally collinear form, which follows the spin's direction at each point. The gap and Ir's spin can depend strongly on that choice, and on the code. The projected form, which is the DFT code's default and takes only the spin along one axis, tends to give narrower gaps, and the multicollinear form wider ones. None is known to be the most accurate. We haven't tested this form's energies or densities of states against another code."]}, "run_times": {"relaxation_and_ground_state": ["The learned potential PET-MAD, first guess at the structure, which DFT may not use (9 atoms): 9 s on 4 vCPUs (AMD EPYC).", "r²SCAN single point, 13 runs: from 5 s (9 atoms, 6×6×6 k-mesh, light settings) to 39 s (9 atoms, 160 k-points, spin-polarised, light settings) on 4 vCPUs, summing to 3.8 min.", "r²SCAN single point, 12 runs (spin-polarised): from 12 s (18 atoms, 96 k-points, light settings) to 57 s (36 atoms, 98 k-points) on 16 vCPUs (Intel Xeon), summing to 4.8 min.", "r²SCAN relaxation, 5 runs (spin-polarised): from 19 s (9 atoms, 300 k-points, 2 steps) to 3.9 min (36 atoms, 98 k-points, 12 steps) on 16 vCPUs (Intel Xeon), summing to 7.5 min.", "r²SCAN single point with band energies, 2 runs (18 atoms, 180 k-points, spin-polarised): 27 s (bands at 146 k-points) and 43 s (bands at 28 k-points) on 16 vCPUs.", "r²SCAN single point with band energies (18 atoms, 60 k-points, bands at 12 k-points, spin-polarised): 43 s on 4 vCPUs (Intel Xeon).", "r²SCAN+SOC single point with band energies (18 atoms, 60 k-points, bands at 12 k-points, with a search for the band edges over many further k-points): 6.7 min on 4 vCPUs (Intel Xeon).", "Together these used 4.4 vCPU-hours."]}}